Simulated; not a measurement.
{"formula": "RaHgF4", "space_group": "C2/c", "property": "band gap", "method": {"name": "HSE06, without phonons or spin–orbit coupling, but for the values that name the coupling", "program": "dft"}, "notes": ["HSE06's band edges were sought on its k-mesh, at points where the ground state's bands lie at or near their edges, and where its own levels pointed to a narrower gap. So a place that symmetry doesn't fix is usually taken from those bands, and is only rough.", "The change that spin–orbit coupling makes to the gap is from HSE06 made self-consistent with it.", "Coordinates of k are in the reciprocal axes of the conventional cell.", "The remaining notes are on the crystal's structure and ground state.", "Nearly all the compounds of Ra from which the hull is built are copies of like elements' compounds, so a missing competing phase is likelier than usual."], "caution": "The crystal's structure or ground state is in some doubt; see the notes after the results.", "structure": {"cell": {"a": 12.828, "b": 6.213, "c": 6.31, "beta": 114.18}, "sites": [["Ra", "4e", 0, 0.2289, 0.25], ["Hg", "4c", 0.25, 0.25, 0], ["F", "8f", 0.1088, 0.4211, -0.0004], ["F", "8f", 0.1473, 0.0336, 0.6481]], "relaxed_in": "r²SCAN", "starting_structure": "a guess, made by putting other elements into another crystal's structure, with its cell estimated from like compounds, by learned potentials and a fit to DFT's volumes"}, "values": {"band_gap_eV": 4.36, "gap_type": "indirect", "valence_top_at": "near k = (0.73, 0, −0.14)", "conduction_bottom_at": "Γ", "least_direct_gap_eV": 4.41, "least_direct_gap_at": "Γ", "band_gap_with_spin_orbit_eV": 4.26, "gap_type_with_spin_orbit": "indirect, but nearly direct", "least_direct_gap_with_spin_orbit_eV": 4.27}, "ground_state": {"method": "r²SCAN", "program": "dft", "energy_above_hull_meV_per_atom": 24, "band_gap_eV": 3.07, "band_gap_with_spin_orbit_eV": 2.96, "magnetic_order": "none"}, "notes_on_the_results": {"notes": ["The remaining notes are on the crystal's structure and ground state.", "The crystal's relaxation moved far from the starting structure.", "Another structure of this formula, one built by analogy with a form of BaZnF₄, in space group Cmc2_1, lies 16 meV per atom below the crystal."], "on_the_method": {"known_error": "In our tests on ten ionic halides to which it gave 4 to 6 eV, HSE06 was 1.1 to 2.6 eV narrower than the measured band gap."}}, "run_times": {"this_property": ["HSE06 single point with band energies, 2 runs (12 atoms): 10 s (16 k-points, bands at 2 k-points) and 29 s (3×3×3 k-mesh, bands at 7 k-points) on 16 vCPUs (Intel Xeon).", "HSE06+SOC single point with band energies (12 atoms, 16 k-points, bands at 2 k-points): 4.2 min on 32 vCPUs (Intel Xeon).", "Together these used 2.4 vCPU-hours."]}}